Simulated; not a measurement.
{"material": "amorphous Mo₇₁Zr₂₉", "family": "amorphous metals", "design": {"base": "Mo", "second": "Zr", "second_percent": 29, "third": null, "third_percent": 0, "fourth": null, "fourth_percent": 0}, "nominal_atomic_percent": {"Mo": 71.0, "Zr": 29.0}, "method": "The learned potential PET-MAD-S 1.6 cooled 6 melts of about 100 atoms (starting temperature 2100 to 2300 K) at 16 to 18 K/ps, with its pressure corrected to DFT's, to 45% of their starting temperature, and then to 300 K in a few ps. r²SCAN then relaxed each glass's atoms and volume at 0 K. So fast a quench leaves more disorder than a real glass has, and the composition may really crystallise or unmix. VASP then calculated the cells in r²SCAN at one k-point, without spin. A cell counts as relaxed if no force is over 0.15 eV/Å. For the moduli, our DFT code relaxed the atoms of each cell further, to a tolerance of 0.01 eV/Å, in r²SCAN at one k-point, at VASP's volume and with spin treated as in VASP. In the cells that gave moduli, no atom moved by more than 0.05 Å. Our DFT code then relaxed the atoms again under each of six strains, at ±1%. A cell gives no moduli if an atom then moves by over 0.15 Å. The cells that stay elastic may be stiffer than the others. One k-point is coarse for a metal, so a finer mesh could move the moduli either way. The moduli are Voigt's averages, an upper bound. Neighbours are counted within the mean of their solid-angle shells, and their means are over the atoms. The mean bond length averages each kind of bond's median. The formation energy is from the elements' crystals and molecules, whose runs had their own cutoff and k-meshes, with no correction.", "check_against_measurements": {"summary": "Against measurements on amorphous metals, this method's mean error, and its root-mean-square error in a change, were: density 3% high and 9% (31 cases); Young's modulus 9% low and 17% (58 cases, and 2 with no value). Over amorphous materials of all sorts, they were 1% high and 2% for 50 bond lengths, and 1% high and 13% for 53 coordination numbers. No formation energy or thermal conductivity was compared. Magnetisations were compared almost only for alloys rich in Fe, Co and Ni. The spins start parallel, so a dilute alloy can keep a moment here and really be no ferromagnet, as Co₄₅Y₅₅ did, with 0.12 T. Moduli for which DFT relaxed the atoms under strain, as here, weren't compared with measurements. In those that were, a learned potential proposed how the atoms shift, which relaxes them less fully, and so gives stiffer values. So this record's method is probably further below measured moduli, on average, than that comparison shows.", "properties": {"density": {"bar": "missed, with an error in a change of 9%, against a bar of 5.5% and 80% for predicting no change", "least_change_taken_as_resolved": "10%"}, "Young's modulus": {"bar": "unchecked", "least_change_taken_as_resolved": "22%"}}}, "density_g_per_cm3": {"mean": 8.72, "standard_error": 0.007, "cells": 6}, "youngs_modulus_gpa": {"mean": 90.889, "standard_error": 1.091, "cells": 5}, "mean_coordination": {"mean": 12.85, "standard_error": 0.015, "cells": 6}, "mean_bond_length_angstrom": {"mean": 2.987, "standard_error": 0.003, "cells": 6}, "formation_energy_ev_per_atom": {"mean": 0.214, "standard_error": 0.006, "cells": 6}, "reuss_lower_bound_on_youngs_modulus_gpa": 86.623, "neighbours": {"Mo": {"Mo": {"number": 8.183, "median_distance_angstrom": 2.846}, "Zr": {"number": 4.19, "median_distance_angstrom": 3.08}}, "Zr": {"Mo": {"number": 10.259, "median_distance_angstrom": 3.08}, "Zr": {"number": 3.759, "median_distance_angstrom": 3.231}}}, "notes_on_the_results": {"remarks": ["Cell 4 gave no elastic constants. An atom moved by over 0.15 Å under a strain of 1%, which doesn't count as elastic."]}, "run_times": ["tight r²SCAN relaxation in our DFT code, 6 runs (100 atoms): 34 to 73 s each on 16 vCPUs (AMD EPYC, Intel Xeon).", "r²SCAN relaxations in our DFT code at a strain of each sign, 32 runs (100 atoms): 58 to 214 s each on 16 vCPUs (AMD EPYC, Intel Xeon)."]}